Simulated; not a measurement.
{"formula": "SrClF", "space_group": "P4/nmm", "property": "the elastic constants, and the bulk, shear and Young's moduli", "method": {"name": "small strains, starting from the crystal as relaxed in r²SCAN+D3", "program": "our DFT code", "run_in": "r²SCAN+D3", "as_run": ["Our DFT code strained the relaxed crystal, in r²SCAN+D3."], "in_general": "The cell is strained slightly along each independent direction, its atoms are relaxed, and the elastic constants are read from the stresses, in the ground state's own method and magnetic order. The moduli are Hill's means for a dense polycrystal at 0 K. They say how a perfect crystal gives at first, and nothing of when it yields or breaks. Our DFT code, VASP or ABINIT gives the forces and stresses, and our own scripts fit the constants to them. Outside our DFT code they also relax the atoms, and they correct VASP's stress for its cutoff."}, "notes": ["Our DFT code strained the relaxed crystal, in r²SCAN+D3."], "values": {"bulk_modulus_in_GPa": 57, "shear_modulus_in_GPa": 29, "Young's_modulus_in_GPa": 74}, "structure": {"origin_choice": 2, "cell": {"a": 4.104, "c": 6.944}, "sites": [["Sr", "2c", 0.25, 0.25, 0.201], ["Cl", "2c", 0.25, 0.25, 0.6449], ["F", "2a", 0.75, 0.25, 0]], "relaxed_in": "r²SCAN+D3", "starting_structure": "a measured one from the Crystallography Open Database"}, "notes_on_the_results": {"notes": ["Elastic constants in GPa (atoms relaxed under strains of about 1%, x along a and y in the plane of a and b): C₁₁ = 97.7, C₁₂ = 30.1, C₁₃ = 43.5, C₃₃ = 80.3, C₄₄ = 31.1, C₆₆ = 33.5.", "A polycrystal, by Hill's mean: bulk modulus 56.7 GPa, shear modulus 29.0 GPa, Young's modulus 74.4 GPa, Poisson's ratio 0.28."]}, "run_times": {"this_calculation": ["Our DFT code, r²SCAN+D3 relaxation in a fixed cell for the elastic constants, 4 runs (6 atoms, 150 k-points): from 8 s (3 steps) to 10 s (4 steps) on 4 vCPUs (Intel Xeon), summing to 37 s."]}}